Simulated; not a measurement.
{"formula": "In2GaF5", "space_group": "C2/c", "property": "point defect", "of": {"defect": "Pr on In's site"}, "method": {"name": "r²SCAN+rVV10 supercell at one k-point, searched from several starting structures in PBEsol, corrected for its size, and set against HSE06's band edges, with the 4f electrons of Pr held in the core, as many as Pr³⁺ has", "program": "VASP 6.6.1, with our DFT code for the band edges and the permittivity, and pydefect 0.10.1 for the correction", "known_error": "This sort of defect wasn't checked systematically, but donors' levels deeper than 0.1 eV were 0.4 eV from measured ones on average, and anion vacancies' 0.6 eV; any level at which the 4f shell of Pr gains or loses an electron is missing, and so is any charge that needs one; formation energies were 0.5 eV off for Schottky and Frenkel pairs, nearly all in halides, and a like calculation of neutral oxygen vacancies was 0.8 eV off."}, "notes": ["Charges from +2 to 0 were calculated, in a supercell of 80 atoms whose images lie 10.8 Å apart. There, at one mean-value k-point, away from Γ, VASP relaxed eight defect structures with PBEsol, and then, with r²SCAN+rVV10, the best at each charge that the defect held. A relaxation stops, often at its first step in the second functional, once it is predicted to gain under 4 meV more in the first or 8 meV in the second, and that gain is counted. One that runs out of steps may have up to 50 meV left. The size correction (after Kumagai and Oba) uses a static permittivity of 12 to 40 by axis.", "The remaining notes are on the crystal's structure and ground state.", "The gap of a halide in r²SCAN+rVV10 is typically 25 to 35% too narrow, by our tests."], "caution": "Some of these results are doubtful; see the notes after them.", "values": {"stable_charges": null, "transition_levels": null, "formation_energy_with_fermi_level_at_valence_band_top_eV": null, "formation_energy_with_fermi_level_in_mid_gap_eV": null}, "structure": {"cell": {"a": 17.785, "b": 4.967, "c": 7.229, "beta": 123.61}, "sites": [["In", "8f", 0.1591, 0.5361, 0.5122], ["Ga", "4a", 0, 0, 0], ["F", "4e", 0, 0.8447, 0.25], ["F", "8f", 0.062, 0.3107, 0.1622], ["F", "8f", 0.111, 0.1574, 0.6039]], "relaxed_in": "r²SCAN+rVV10", "starting_structure": "a calculated one from the Alexandria database"}, "ground_state": {"method": "r²SCAN+rVV10", "program": "our DFT code", "energy_above_hull_meV_per_atom": 35, "magnetic_order": "none"}, "notes_on_the_results": {"notes": ["The band edges are HSE06's, by our DFT code, 2.9 eV apart. Aligned by the mean electrostatic potential, HSE06's valence-band top lies 0.22 eV below r²SCAN+rVV10's, and its conduction-band bottom 0.29 eV above r²SCAN+rVV10's, whose gap is 2.39 eV with the supercell's settings. Unless it is said below, a deep level stays put while those edges move, so its depth changes by that edge's shift.", "The defect's levels aren't settled, since at a charge of +2 and 0 the whole cell rearranged.", "These further numbers aren't settled. States at a charge of +2 and 0 aren't counted, since the whole cell rearranged. If they are counted, then by r²SCAN+rVV10's own states, at +2 and 0, (+2/0) lies 0.58 eV below the conduction-band bottom. The formation energy in mid-gap is then 1.91 eV, under the conditions of growth that favour the defect most.", "The remaining notes are on the crystal's structure and ground state.", "The crystal's relaxation moved far from the starting structure."]}, "run_times": {"this_property": ["Our DFT code, r²SCAN single point (16 atoms, 50 k-points): 10 s on 4 vCPUs (AMD EPYC).", "Our DFT code, r²SCAN single point (16 atoms, 160 k-points): 9 s on 16 vCPUs (AMD EPYC).", "Our DFT code, r²SCAN single point with band energies (16 atoms, 50 k-points, bands at 102 k-points): 12 s on 16 vCPUs (AMD EPYC).", "Our DFT code, r²SCAN single point with band energies, 2 runs (16 atoms, 50 k-points): 13 s (bands at 17 k-points) and 16 s (bands at 31 k-points) on 4 vCPUs (AMD EPYC).", "Our DFT code, HSE06 single point with band energies (16 atoms, 50 k-points, bands at 4 k-points): 2.8 min on 16 vCPUs (AMD EPYC).", "Our DFT code, r²SCAN single point with band energies (16 atoms, 72 k-points, bands at 4 k-points): 13 s on 4 vCPUs (AMD EPYC).", "Our DFT code, r²SCAN DFPT Γ-point phonons, permittivity and Born charges with their ground state (16 atoms, 72 k-points, further k-points of its own for the field's response): 65 s on 16 vCPUs (AMD EPYC).", "pydefect, finite-size charge corrections, 6 runs: 2 to 3 s each on 4 vCPUs (AMD EPYC), summing to 17 s.", "Its runs, timed or not, include those on the perfect crystal, and any on an element, but not those behind its hull of competing phases."]}}